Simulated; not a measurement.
{"formula": "NbSnSb", "space_group": "Fddd", "property": "electric field gradients and quadrupole couplings", "method": {"name": "r²SCAN", "program": "dft", "known_error": "In our tests on 74 crystals, 83 quadrupole couplings of various elements lay typically 10% from the measured ones, and within 25% four times in five, though small ones can be far off."}, "notes": ["The gradients are for atoms at rest. Vzz is the tensor's principal value of largest size. A coupling is the size of eQVzz/h, for the isotope's tabulated quadrupole moment Q (Stone, IAEA, INDC(NDS)-0833, 2021).", "Spin–orbit coupling is left out, which can move the gradients at and beside Sn and Sb. In our tests it moved some heavy elements' by next to nothing, and Bi's in Bi₂Se₃ by over half.", "The remaining notes are on the crystal's structure and ground state.", "r²SCAN puts grey tin, the reference for Sn, about 0.1 eV per atom too far below white tin, the metal (against the real difference in Mehl et al., arXiv:2010.07168). So a metal's formation energy can be about 0.1 eV too high for each Sn atom, as our fit to measured intermetallics also finds, with a wide scatter. That changes its energy above the hull only where elemental Sn is a competing phase."], "caution": "Some of these results are doubtful; see the notes after them.", "structure": {"origin_choice": 2, "cell": {"a": 5.531, "b": 9.882, "c": 19.506}, "sites": [["Nb", "16g", 0.125, 0.125, 0.2513], ["Sn", "16f", 0.125, 0.2937, 0.125], ["Sb", "16g", 0.125, 0.125, 0.5503]], "relaxed_in": "r²SCAN", "starting_structure": "a calculated one from the Alexandria database"}, "values": {"sites": {"Nb": {"Vzz_1e21_V_per_m2": -7.61, "asymmetry": 0.65, "isotope": "93Nb", "quadrupole_coupling_size_MHz": 58.9, "highest_NQR_line_MHz": 9.47}, "Sn": {"Vzz_1e21_V_per_m2": -24.3, "asymmetry": 0.36}, "Sb": {"Vzz_1e21_V_per_m2": -15.2, "asymmetry": 0.71, "Vzz_axis": "at 90° to its shortest bond (to Sb)", "isotope": "121Sb", "quadrupole_coupling_size_MHz": 200, "highest_NQR_line_MHz": 55.4}}}, "ground_state": {"method": "r²SCAN", "program": "dft", "energy_above_hull_meV_per_atom": 20, "magnetic_order": "none"}, "notes_on_the_results": {"notes": ["By Löwdin's projections, Sb's p orbital along the axis of Vzz holds 1.17 electrons, and the two across it 1.06 each on average. These counts move charge from anions to cations, so they compare only between sites with like neighbours, and to about 0.03 electron. In our tests an imbalance of under 0.2 electron followed the gradient poorly.", "At Nb and Sn, a coarser mesh of k-points may change the gradient by up to a quarter, or by 0.04 × 10²¹ V/m² where it is small.", "The remaining notes are on the crystal's structure and ground state.", "Learned potentials relaxed some other structures of this formula and put them higher, and DFT didn't calculate them, so one may still be lower."]}, "run_times": {"this_property": ["r²SCAN single point with electric field gradients (12 atoms, 768 k-points): 19 s on 16 vCPUs (AMD EPYC).", "r²SCAN single point with electric field gradients (12 atoms, 324 k-points): 26 s on 4 vCPUs (AMD EPYC).", "r²SCAN single point (12 atoms, 324 k-points): 39 s on 4 vCPUs (AMD EPYC).", "Together these used 9.4 vCPU-minutes."]}}